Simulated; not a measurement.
{"formula": "LaNi2Al10", "space_group": "Cmcm", "property": "electric field gradients and quadrupole couplings", "method": {"name": "r²SCAN", "program": "our DFT code", "known_error": "In our tests on 74 crystals, 83 quadrupole couplings of various elements lay typically 10% from the measured ones, and within 25% four times in five, though small ones can be far off."}, "notes": ["The gradients are for atoms at rest. Vzz is the tensor's principal value of largest size. A coupling is the size of eQVzz/h, for the isotope's tabulated quadrupole moment Q (Stone, IAEA, INDC(NDS)-0833, 2021). A site's number counts its element's sites in the structure's order.", "The gradient at Ni is less sure than the known error says. In our repeats of gradients over 0.3 × 10²¹ V/m² that passed our other checks, our DFT code's and VASP's sizes differed by over a quarter at 17 of 48 sites of Ni and 12 of 44 of Ir, against 4% of all others."], "caution": "Some of these results are doubtful; see the notes after them.", "values": {"sites": {"La": {"Vzz_1e21_V_per_m2": null}, "Ni": {"Vzz_1e21_V_per_m2": -1.34, "asymmetry": 0.59, "isotope": "61Ni", "quadrupole_coupling_size_MHz": 5.25, "highest_NQR_line_MHz": 2.77}, "Al1": {"Vzz_1e21_V_per_m2": -1.48, "asymmetry": 0.43, "Vzz_axis": "towards a neighbouring Ni", "isotope": "27Al", "quadrupole_coupling_size_MHz": 5.24, "highest_NQR_line_MHz": 1.52}, "Al2": {"Vzz_1e21_V_per_m2": 1.49, "asymmetry": 0.59, "Vzz_axis": "at 88° to its shortest bond (to Ni)", "isotope": "27Al", "quadrupole_coupling_size_MHz": 5.28, "highest_NQR_line_MHz": 1.49}, "Al3": {"Vzz_1e21_V_per_m2": 1.83, "asymmetry": 0.29, "Vzz_axis": "at 82° to its shortest bond (to Al)", "isotope": "27Al", "quadrupole_coupling_size_MHz": 6.49, "highest_NQR_line_MHz": 1.92}, "Al4": {"Vzz_1e21_V_per_m2": -1.3, "asymmetry": 0.73, "Vzz_axis": "towards a neighbouring Al", "isotope": "27Al", "quadrupole_coupling_size_MHz": 4.62, "highest_NQR_line_MHz": 1.28}, "Al5": {"Vzz_1e21_V_per_m2": 1.13, "asymmetry": 0.38, "Vzz_axis": "along a", "isotope": "27Al", "quadrupole_coupling_size_MHz": 4.01, "highest_NQR_line_MHz": 1.17}}}, "structure": {"cell": {"a": 8.959, "b": 10.222, "c": 9.094}, "sites": [["La", "4c", 0, 0.1197, 0.25], ["Ni", "8d", 0.25, 0.25, 0], ["Al", "8e", 0.226, 0, 0], ["Al", "8f", 0, 0.1648, 0.6004], ["Al", "8f", 0, 0.3823, 0.0585], ["Al", "8g", 0.1458, 0.6216, 0.25], ["Al", "8g", 0.2357, 0.3641, 0.25]], "relaxed_in": "r²SCAN", "starting_structure": "a guess, made by putting other elements into a known structure and scaling its cell"}, "ground_state": {"method": "r²SCAN", "program": "our DFT code", "energy_above_hull_meV_per_atom": 48, "magnetic_order": "none"}, "notes_on_the_results": {"notes": ["In 10²¹ V/m², Vzz comes out as −0.28 (asymmetry 0.71) at La. That isn't given as a value, since it changes much with the k-points.", "By Löwdin's projections, Al1's p orbital along the axis of Vzz holds 0.81 electrons, and the two across it 0.69 each on average; Al2's p orbital along the axis of Vzz holds 0.69 electrons, and the two across it 0.77 each on average; Al3's p orbital along the axis of Vzz holds 0.66 electrons, and the two across it 0.75 each on average. These counts move charge from anions to cations, so they compare only between sites with like neighbours, and to about 0.03 electron. In our tests an imbalance of under 0.2 electron followed the gradient poorly.", "At Ni, a coarser mesh of k-points may change the gradient by up to a quarter, or by 0.04 × 10²¹ V/m² where it is small."]}, "run_times": {"this_property": ["Our DFT code, r²SCAN single point with electric field gradients, 2 runs (26 atoms): 6 s (128 k-points) and 18 s (256 k-points) on 16 vCPUs (AMD EPYC).", "Our DFT code, r²SCAN single point (26 atoms, 240 k-points): 21 s on 16 vCPUs (AMD EPYC).", "Together these used 12 vCPU-minutes."]}}